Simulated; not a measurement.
{"title": "ClF₃ breaking its Cl–F bond, on bare anatase TiO₂(001)", "sort": "an etchant's dissociation", "process": "chemical etching, by neutral molecules or atoms in a vacuum, with no ions, light or solvent", "equation": "the surface + ClF₃(g) → ClF (near the surface, with no covalent bond to it) + 2 F (each on 1 Ti), with the surface's O89–O101 formed, and Ti91–O101 parted", "notation": "A star marks an atom that is bound to the rest of the solid, a dot a dangling bond, and (g) one molecule or atom in the gas.", "surface": "bare anatase TiO₂(001).", "molecules": ["ClF₃, chlorine trifluoride"], "series": [{"series": "A molecule breaks one of its bonds on a bare surface (the surface: bare anatase TiO₂(001))", "what_changes": "the etchant", "here": "ClF₃"}, {"series": "A molecule breaks one of its bonds on a bare surface (the etchant: ClF₃)", "what_changes": "the surface and its site", "here": "bare anatase TiO₂(001)"}], "method": {"slab": "The slab was cut from the bulk crystal, with 4 trilayers, of which the lowest 2 are held. Its back is bare and relaxed. For this record DFT relaxed all but the 54 held atoms of the slab's 108 (Ti₃₆O₇₂), in a periodic cell of 11.33 by 11.33 Å at 90° (1.28 nm²) that is 25 Å high.", "dft": "Plane-wave PAW DFT in our DFT code, with a cutoff of 570 eV (around which the plane waves fade out), a 2×2 mesh of k-points shifted from Γ by 0.5 and 0.5 of a step, Gaussian smearing of 0.01 eV and a dipole correction. Each gas is one molecule in a box, at the same cutoff. Structures were converged on r²SCAN+rVV10's own forces, to 0.03 eV/Å unless a doubt says otherwise, by our optimiser, in which a learned potential only chooses the next point. Each energy is then a single point with a search for lower electronic states, magnetic ones included. The values in HSE06-D3(BJ), rev-vdW-DF2, RPBE and ωB97M-V are such single points on r²SCAN+rVV10's structures, and not those methods' own minima or saddles. RPBE has no dispersion term, so can put a state that dispersion binds, as it does a large adsorbed molecule, far too high. VASP 6.6.1 repeated r²SCAN+rVV10's single points, with its own PAW datasets and a cutoff of 600 eV.", "search": "Paths were searched with the potential PET-MAD (PET-MAD-S 1.6, learned from r²SCAN without spin), with D3(BJ) added. From 4 choices of reacting atoms it relaxed 80 poses with the bonds half made, tried to climb from 16 of them to saddles, and drove the bonds from 10 other starts, and found 10 paths, repeats included. One of the lowest paths was then tried in DFT. A lower path, or another reaction altogether, may exist. Any barrier between the gas and the path's start wasn't searched for in DFT. Beside those counts, a second search from 40 new starts, with another learned potential, offered DFT no further path. The lowest product was sought from poses of the whole gas, and then by 635 relaxations in another learned potential, with the fragments set down at random sites or as in like cases' products. DFT relaxed 3 of the forms that those searches gave. The times that are listed leave out those searches' runs on the potentials.", "zero_point_terms": "They are harmonic, from the vibrations of 12 atoms at and around the reacting bonds, with all the others held."}, "known_errors": ["This sort of step hasn't been checked against measurements. Where 17 saddles from the same search were set against experiments, mostly for small molecules on silicon and metals, r²SCAN+rVV10's energy from the gas was off by 0.38 eV on average (70% of their mean size), and too low in 16.", "In a random 44 steps with a whole barrier, a harder search from another seed moved that by a mean 0.04 eV (3%), and lowered no highest saddle by over 0.05 eV, but in two it found only a barrier 0.3 or 0.5 eV (5 or 48%) higher. Of eight with a partial or stray path, it lowered one by 1.05 eV (75% of those barriers' mean). Of 11 with no barrier, it gave a saddle in one. ", "Energies are electronic ones, extrapolated to no smearing, with no zero-point, thermal or entropy terms and no spin–orbit coupling. They hold for this slab and coverage, and the slab's size wasn't varied for this case."], "doubts": ["This slab is the plain cut, which leaves out any reconstruction of the real clean face. An adsorbate can open its strained Ti–O–Ti bridges.", "Some of these results are doubtful; see the notes after them."], "reacting_bonds": {"mechanism_searched": "One Cl–F bond parts. The halves were drawn towards open atoms of the surface, but are free to end anywhere, or to part further.", "site_and_mechanism": "with F drawn to Ti and Cl to O", "bonds_to_break": ["F111–Cl109"], "pairs_that_the_search_drew_together": ["Ti91–F111", "O100–Cl109"]}, "outcome": "No barrier was found along this path. DFT followed it downhill to the reacted state. It starts 0.20 eV below the reactants apart, with the gas's nearest atom 3.4 Å from one of the surface's. The lowest product found with no other bond of the gas parted, no halogen in an anion's site and no new bond between anions is ClF₂ (on 1 O and 2 Ti) + F (on 1 Ti).", "values": [{"quantity": "barrier from the path's start to its end", "definition": "No saddle was found, in r²SCAN+rVV10. The other methods didn't test that.", "eV": {"r²SCAN+rVV10": 0.0}}, {"quantity": "reaction energy, with further reactions", "definition": "The energy of the path's end less that of the reactants apart. It's negative where the step releases energy. The product is the minimum in which this path ends, and may not be the lowest. It includes changes that the search didn't ask for (in the path's end, O89–O101 formed).", "eV": {"r²SCAN+rVV10": -3.23, "HSE06-D3(BJ)": -3.42, "rev-vdW-DF2": -2.82, "RPBE": -2.42, "ωB97M-V": -3.57, "r²SCAN+rVV10 in VASP": -3.25}, "agreement": "The slab's 4 methods with dispersion agree on the sign, and span 0.75 eV, or 23% of r²SCAN+rVV10's value. RPBE, without dispersion, has the same sign as r²SCAN+rVV10.", "zero_point_term_to_add_eV": {"r²SCAN+rVV10": 0.0}}, {"quantity": "reaction energy to the lowest product found", "definition": "The energy of the same bond's splitting, to the lowest product of a separate search over sites and conformers, which a learned potential proposed and DFT relaxed. No path to that product was calculated. This case's series take this value. In it Cl109 is bonded to O105, F112 and F110; F111 is bonded to Ti98. The lowest product also has Ti98–O108 parted, which its energy includes.", "eV": {"r²SCAN+rVV10": -4.19, "HSE06-D3(BJ)": -4.22, "rev-vdW-DF2": -3.67, "RPBE": -2.9, "ωB97M-V": -4.18, "r²SCAN+rVV10 in VASP": -4.21}, "agreement": "The slab's 4 methods with dispersion agree on the sign, and span 0.55 eV, or 13% of r²SCAN+rVV10's value. RPBE, without dispersion, has the same sign as r²SCAN+rVV10."}], "states": {"about": "All of these are r²SCAN+rVV10's, unless a key names another method. An atom's number is its place in the cell, and a bonded neighbour is any atom within about 1.3 times the sum of the covalent radii, which at a saddle can be a mere contact. Energies count from the surface before the step, with any arriving gas far away. A slab's gap and edges are those of the whole thin slab at its k-points, surface states and underside included, so they aren't the material's own. Those points omit Γ, so they can overstate even the slab's gap, and serve only to compare states. Where a molecule has no bound empty level, its LUMO is a state of its box. The dipole is the whole cell's, and is positive where its positive end is on top.", "in_order": [{"state": "the surface before the step", "is": "a minimum", "bonded_neighbours_Å": {"Ti91": "O100 1.74, O73 1.92, O88 1.94, O82 1.94, O101 2.19", "O100": "Ti91 1.74, Ti93 2.19"}, "bader_charges_e": {"Ti91": 2.29, "O100": -1.1}, "gap_eV": {"r²SCAN+rVV10": 2.63, "HSE06-D3(BJ)": 3.79}, "band_edges_from_the_vacuum_eV": {"r²SCAN+rVV10": {"highest_filled": -6.86, "lowest_empty": -4.22}, "HSE06-D3(BJ)": {"highest_filled": -7.54, "lowest_empty": -3.76}}, "dipole_e_Å": -0.01}, {"state": "the arriving gas", "is": "a molecule of ClF₃", "lengths_Å": {"F111–Cl109": 1.61}, "bonded_neighbours_Å": {"Cl109": "F111 1.61, F110 1.71, F112 1.71", "F111": "Cl109 1.61"}, "bader_charges_e": {"Cl109": 1.31, "F111": -0.37}, "homo_lumo_gap_eV": {"r²SCAN+rVV10": 3.45, "HSE06-D3(BJ)": 5.12}}, {"state": "the path's start", "is": "no minimum, but the point from which DFT's free relaxation began, as the potential's search placed it", "energy_eV": -0.2, "lengths_Å": {"F111–Cl109": 1.62, "Ti91–F111": 3.47, "O100–Cl109": 3.42}}, {"state": "the path's end", "is": "a minimum", "energy_eV": -3.23, "lengths_Å": {"F111–Cl109": 3.38, "Ti91–F111": 1.76, "O100–Cl109": 3.32}, "bonded_neighbours_Å": {"Ti91": "F111 1.76, O100 1.78, O82 1.95, O88 1.96, O73 2.02", "O100": "Ti91 1.78, Ti93 1.84", "Cl109": "F110 1.65", "F111": "Ti91 1.76"}, "bader_charges_e": {"Ti91": 2.35, "O100": -1.08, "Cl109": 0.39, "F111": -0.62, "sum over the atoms from the gas": -1.28}, "gap_eV": {"r²SCAN+rVV10": 2.36, "HSE06-D3(BJ)": 3.59}, "dipole_e_Å": -0.83, "other_bonds_since_the_reactants": "O89–O101 and Ti94–F112 formed, and Ti91–O101 and Cl109–F112 parted"}]}, "structures": {"about": "Positions in Å of the reacting groups and the atoms that hold them, with the vacuum along +z. The minima and saddles are r²SCAN+rVV10's. The slab is periodic in its plane, so two bonded atoms may be printed a cell apart.", "the path's start": "O73 11.32 1.75 11.68; O82 13.21 2.03 13.24; O88 9.43 2.02 13.24; Ti91 11.32 1.81 13.61; Ti93 11.32 -1.98 13.59; Ti94 15.09 1.79 13.60; O100 11.33 0.16 14.18; O101 11.32 3.92 14.15; Cl109 11.82 0.36 17.56; F110 10.12 0.17 17.54; F111 11.59 1.89 17.06; F112 13.50 0.70 17.54", "the path's end": "O73 11.33 1.75 11.73; O82 13.21 1.82 13.29; O88 9.46 1.88 13.28; Ti91 11.34 1.55 13.74; Ti93 11.32 -1.84 13.53; Ti94 15.09 1.59 13.87; O100 11.31 -0.15 14.25; O101 10.33 4.83 14.23; Cl109 13.42 0.41 16.74; F110 12.24 -0.58 17.35; F111 11.37 2.59 15.16; F112 15.05 1.87 15.64"}, "notes_on_the_results": {"doubts": ["By the path's end, O89–O101 formed, and Cl109–F112 parted too. The search didn't ask for that, and the energies include it."]}, "run_times": ["search for the step's paths with the learned potential PET-MAD and D3(BJ) (112 atoms): 1,393 s on 16 vCPUs (AMD EPYC).", "starts for a second search with the learned potential PET-MAD and D3(BJ) (112 atoms): 346 s on 8 vCPUs (Intel Xeon).", "searches for saddles and their ends with a learned potential, and not DFT (112 atoms): 105 s on one shared H100.", "r²SCAN+rVV10 relaxation in our DFT code, with the learned potential PET-MAD choosing the steps, 4 runs (108 to 112 atoms): 135 to 288 s each on 16 vCPUs (AMD EPYC 9755, Intel Xeon, Intel Xeon 6975P-C).", "r²SCAN+rVV10 single point in our DFT code, with a search for lower electronic states, 6 runs (108 to 112 atoms): 431 to 1,230 s each on 16 vCPUs (AMD EPYC 9755, Intel Xeon, Intel Xeon 6975P-C).", "r²SCAN+rVV10 relaxation of a molecule in our DFT code, with the learned potential PET-MAD choosing the steps (4 atoms): 16 s on 8 vCPUs (AMD EPYC).", "r²SCAN+rVV10 single point of a molecule in our DFT code, with a search for lower electronic states (4 atoms): 16 s on 8 vCPUs (AMD EPYC).", "r²SCAN+rVV10 search for saddles and their ends in our DFT code, with the learned potential PET-MAD choosing the steps (112 atoms): 809 s on 16 vCPUs (AMD EPYC).", "rev-vdW-DF2 single point in our DFT code, with a search for lower electronic states, 3 runs (108 to 112 atoms): 106 to 282 s each on 16 vCPUs (AMD EPYC, AMD EPYC 9755, Intel Xeon).", "RPBE single point in our DFT code, with a search for lower electronic states, 3 runs (108 to 112 atoms): 99 to 265 s each on 16 vCPUs (AMD EPYC, AMD EPYC 9755, Intel Xeon).", "HSE06-D3(BJ) single point in our DFT code, with a search for lower electronic states, 2 runs (108 to 112 atoms): 35 to 36 s each on one H100.", "ωB97M-V single point in our DFT code, with a search for lower electronic states, 3 runs (108 to 112 atoms): 85 to 103 s each on one H100.", "rev-vdW-DF2 single point of a molecule in our DFT code, with a search for lower electronic states (4 atoms): 15 s on 8 vCPUs (AMD EPYC).", "RPBE single point of a molecule in our DFT code, with a search for lower electronic states (4 atoms): 6 s on 8 vCPUs (AMD EPYC).", "HSE06-D3(BJ) single point of a molecule in our DFT code, with a search for lower electronic states (4 atoms): 34 s on 8 vCPUs (Intel Xeon).", "ωB97M-V single point of a molecule in our DFT code, with a search for lower electronic states (4 atoms): 63 s on 8 vCPUs (Intel Xeon).", "HSE06-D3(BJ) single point in our DFT code, with a search for lower electronic states (112 atoms): 1,329 s on 16 vCPUs (Intel Xeon).", "a run of our DFT code that needed more memory (112 atoms): 2,204 s on 16 vCPUs (Intel Xeon).", "r²SCAN+rVV10 force constants by finite differences in our DFT code, 2 runs (108 to 112 atoms): 1,664 to 2,721 s each on 16 vCPUs (AMD EPYC 9755).", "r²SCAN+rVV10 force constants by finite differences in our DFT code (4 atoms): 137 s on 8 vCPUs (Intel Xeon)."]}